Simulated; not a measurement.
{"formula": "LaAgW2O8", "space_group": "P-1", "property": "electronic permittivity and Born charges", "method": {"name": "HSE06 perturbation theory, with the ions held, on the structure from r²SCAN", "program": "dft", "known_error": "In our tests of HSE06 on 19 crystals without moments, the electronic permittivity was typically 2% from the measured one, and at worst 35% too low."}, "notes": ["The indices and the reflectance, at normal incidence, hold well below the gap and above the vibrations, and the polarisability is by Clausius and Mossotti's relation. A single permittivity is a mean over directions, and the single index and the reflectance follow from the mean electronic permittivity. The principal indices are listed lowest first, and the birefringence is their spread.", "Tensors have x along a and y in the plane of a and b, and a Born tensor is that of the atom at its site's listed position, with a row for each direction of the field. An element's sites are numbered in the structure's order.", "The structure's stability wasn't tested in HSE06.", "The values leave out spin–orbit coupling.", "The remaining notes are on the crystal's structure and ground state.", "r²SCAN puts Cu's and Ag's filled d levels too high, so such a compound's gap is typically 0.8 to 1.5 eV too narrow, and can close."], "structure": {"cell": {"a": 5.18, "b": 5.892, "c": 6.502, "alpha": 64.84, "beta": 68.47, "gamma": 87.22}, "sites": [["Ag", "1a", 0, 0, 0], ["La", "1e", 0.5, 0.5, 0], ["W", "2i", 0.2646, 0.8291, 0.4765], ["O", "2i", 0.1253, 0.1806, 0.3197], ["O", "2i", 0.2452, 0.7314, 0.2601], ["O", "2i", 0.2888, 0.5386, 0.7112], ["O", "2i", 0.38, -0.0207, 0.7091]], "relaxed_in": "r²SCAN", "starting_structure": "a calculated one from the Alexandria database"}, "values": {"electronic_permittivity": 4.21, "refractive_index": 2.05, "principal_refractive_indices": [1.965, 2.069, 2.118], "birefringence": 0.153, "reflectance_below_the_gap": 0.119, "electronic_polarisability_Å3_per_formula_unit": 20.5, "electronic_permittivity_tensor": [[4.29, -0.01, 0.04], [-0.01, 3.86, -0.04], [0.04, -0.04, 4.47]], "born_charges_e": [{"site": "Ag", "mean": 1.36, "tensor": [[1.38, -0.23, 0.01], [-0.06, 0.94, 0.14], [-0.01, 0.08, 1.77]]}, {"site": "La", "mean": 4.87, "tensor": [[4.08, 0.99, 0.09], [-0.37, 4.32, -0.54], [0.32, 0.02, 6.2]]}, {"site": "W", "mean": 5.68, "tensor": [[6.2, 0.02, 0.39], [0.17, 5.42, -0.01], [-0.11, -0.29, 5.42]]}, {"site": "O1", "mean": -2.46, "tensor": [[-3.03, 0.74, 1.02], [0.64, -2.04, 0.45], [1.09, 0.46, -2.31]]}, {"site": "O2", "mean": -2.03, "tensor": [[-1.35, -0.51, -0.78], [-0.31, -2.46, -1.48], [-0.6, -1.37, -2.28]]}, {"site": "O3", "mean": -2.14, "tensor": [[-1.77, 0.34, -1.28], [0.49, -1.84, 1.21], [-1.17, 0.96, -2.8]]}, {"site": "O4", "mean": -2.17, "tensor": [[-2.78, -0.98, 0.61], [-0.78, -1.72, 0.02], [0.63, 0.18, -2.01]]}]}, "ground_state": {"method": "r²SCAN", "program": "dft", "energy_above_hull_meV_per_atom": 33, "magnetic_order": "none"}, "notes_on_the_results": {"notes": ["The remaining notes are on the crystal's structure and ground state.", "The crystal lies 33 meV per atom above another structure of this formula, one built by analogy with a form of GdAgW₂O₈, in space group C2/m."]}, "run_times": {"this_property": ["HSE06 single point (12 atoms, 36 k-points): 19 s on 16 vCPUs (Intel Xeon).", "HSE06 DFPT permittivity and Born charges with their ground state (12 atoms, 36 k-points, further k-points of its own for the field's response): 1.8 min on 16 vCPUs (Intel Xeon).", "Together these used 34 vCPU-minutes."]}}